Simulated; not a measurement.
{"formula": "Sr2(CN2)Cl2", "space_group": "C2/m", "property": "lattice thermal conductivity", "of": {"temperature_K": 600}, "method": {"name": "the phonons' Boltzmann equation with three-phonon, four-phonon and isotope scattering, and wave-like tunnelling between branches, on forces from r²SCAN", "program": "The DFT code, and phono3py 4.13, with our own scripts for the force constants, the four-phonon rates and the isotopes' scattering", "known_error": "In our test of r²SCAN near 300 K on 7 crystals with such strongly damped phonons, it was typically a factor of 1.4 from the measured value, and mostly too low. Our first tests had four-phonon rates from the quartic constants alone. With this record's method, on r²SCAN's or r²SCAN+rVV10's forces from the DFT code, 68 crystals' conductivities near 300 K lay a median of 12% above their measured values, and missed them by a factor of 1.3 on average. Most of those have no molecular ion."}, "notes": ["The conductivity is a mean over directions, for the perfect lattice as it is at 0 K, whether or not that survives to this temperature.", "The force constants were fitted to the forces in 206 randomly displaced supercells, with Born charges found by perturbation theory with r²SCAN.", "The strongest bonds set the cubic forces' share, which says little of a loosely held atom.", "The carriers' medians are weighted by the heat that each mode carries, and that of the free path needn't be the product of the other two. These medians follow whichever modes still carry the heat, so more scattering can raise them.", "Branches are counted from the lowest at each wavevector.", "The phonons' mesh has 1,638 wavevectors, and a listed mode's share of the heat is that of all its equivalent wavevectors together. The modes nearest Γ also stand for the longer waves that the mesh misses, so their shares, and those of the lowest frequencies, depend on the mesh. The four-phonon rates are sampled at random, so the lifetime and share of a mode that is scattered mostly that way can be far off.", "Tunnelling between branches is in the conductivity, and is left out of the shares of the heat and of the medians.", "Wavevectors q are in the reciprocal axes of the conventional cell.", "The remaining notes are on the crystal's structure and ground state.", "The gap in r²SCAN is typically 20 to 30% too narrow, by our tests."], "caution": "Some of these results are doubtful; see the notes after them.", "structure": {"cell": {"a": 9.655, "b": 4.267, "c": 7.275, "beta": 97.98}, "sites": [["Sr", "4i", 0.3179, 0, 0.2284], ["C", "2a", 0, 0, 0], ["N", "4i", 0.1151, 0, 0.946], ["Cl", "4i", 0.37, 0, 0.6488]], "relaxed_in": "r²SCAN", "starting_structure": "a measured one from the Crystallography Open Database"}, "values": {"conductivity_W_per_m_K": 2.2, "conductivity_by_axis_W_per_m_K": {"a": 2.7, "b": 2.2, "c": 1.9}, "principal_conductivities_W_per_m_K": [1.7, 2.2, 2.8], "isotopically_pure_conductivity_W_per_m_K": 2.3, "conductivity_in_100_nm_grains_W_per_m_K": 1.9, "conductivity_by_axis_within_one_100_nm_grain_W_per_m_K": {"a": 2.3, "b": 1.8, "c": 1.6}, "frequency_below_which_heat_is_carried_in_100_nm_grains_cm-1": {"50%": 65, "90%": 145}, "percent_of_heat_by_the_lowest_three_branches_in_100_nm_grains": 73, "lattice_thermal_diffusivity_mm2_per_s": 1.3, "isochoric_heat_capacity_MJ_per_m3_K": 1.77, "heat_carriers": {"median_free_path_nm": 10, "median_speed_km_per_s": 2.3, "median_lifetime_ps": 3.8, "percent_of_heat_capacity_that_carries_half_the_heat": 2.0}, "frequency_below_which_heat_is_carried_cm-1": {"50%": 57, "90%": 131}, "percent_of_heat_by_frequency_cm-1": {"0 to 20": 11, "20 to 40": 23, "40 to 60": 20, "60 to 80": 16, "80 to 100": 11, "100 to 120": 7, "120 to 140": 3, "140 to 160": 3, "160 to 180": 1, "over 180": 5}, "percent_of_heat_by_branch": {"1": 26, "2": 25, "3": 26, "4": 7, "5": 4, "6": 2, "7 to 21": 9}, "modes_that_carry_the_most_heat": [{"branch": 3, "at": "q = (0, 1/13, 0)", "equivalent_wavevectors": 2, "frequency_cm-1": 27, "speed_km_per_s": 4.4, "lifetime_ps": 24, "percent_of_heat": 1.8}, {"branch": 3, "at": "q = (1/7, 1/13, 0)", "equivalent_wavevectors": 4, "frequency_cm-1": 36, "speed_km_per_s": 4.6, "lifetime_ps": 14, "percent_of_heat": 1.7}, {"branch": 2, "at": "q = (0, 1/13, 0)", "equivalent_wavevectors": 2, "frequency_cm-1": 14, "speed_km_per_s": 2.4, "lifetime_ps": 73, "percent_of_heat": 1.6}, {"branch": 1, "at": "q = (1/7, 0, 0)", "equivalent_wavevectors": 2, "frequency_cm-1": 11, "speed_km_per_s": 2.1, "lifetime_ps": 120, "percent_of_heat": 1.6}, {"branch": 3, "at": "q = (1/7, 0, 0)", "equivalent_wavevectors": 2, "frequency_cm-1": 27, "speed_km_per_s": 5.5, "lifetime_ps": 16, "percent_of_heat": 1.4}, {"branch": 3, "at": "q = (1/7, 0, −1/9)", "equivalent_wavevectors": 2, "frequency_cm-1": 37, "speed_km_per_s": 5.6, "lifetime_ps": 15, "percent_of_heat": 1.4}, {"branch": 2, "at": "q = (1/7, 1/13, 0)", "equivalent_wavevectors": 4, "frequency_cm-1": 21, "speed_km_per_s": 2.7, "lifetime_ps": 27, "percent_of_heat": 1.2}, {"branch": 3, "at": "q = (0, 1/13, 1/9)", "equivalent_wavevectors": 4, "frequency_cm-1": 35, "speed_km_per_s": 4.3, "lifetime_ps": 10, "percent_of_heat": 1.2}], "heat_capacity_weighted_anharmonic_linewidth_percent_of_frequency": 5.8, "that_linewidth_without_four_phonon_scattering_percent": 2.5, "cubic_forces_at_classical_thermal_displacements_percent_of_harmonic": 23, "four_phonon_percent_of_heat_carrying_phonons_scattering": 15, "tunnelling_percent_of_conductivity": 14}, "ground_state": {"method": "r²SCAN", "program": "dft", "energy_above_hull_meV_per_atom": 0, "magnetic_order": "none"}, "notes_on_the_results": {"notes": ["The isotopes' scattering is by Tamura's formula, with each atom's density of modes from our own sum over 47,619 wavevectors, in place of phono3py's widths.", "The four-phonon rates are our own sum of the golden rule. Beside the quartic constants, their amplitude has the cubic ones in second order, which cancel much of the quartic term where stiff bonds swing. Here four-phonon scattering still gives much of the mean linewidth. Small errors in the fitted constants can spoil that cancellation, so the linewidth may be too high, and the conductivity too low.", "Resonances, which the three-phonon rates already count, are subtracted from the four-phonon ones, and a rate that then falls below zero is set to zero.", "The direction of the lowest principal value lies 13° from the normal to a and b.", "The conductivity would be 19% higher without four-phonon scattering, and 1% lower in the relaxation-time approximation.", "Our own correction for the longest sound waves, which phono3py's mesh samples poorly, gives 8% of the conductivity.", "The grains' walls are taken to scatter every phonon. The conductivity in grains includes 0.31 W/(m K) of tunnelling, which was calculated again with the walls' scattering added to the modes' widths. The values by axis within one grain include tunnelling.", "Tunnelling isn't calculated again for the mean values without four-phonon scattering and with one isotope of each element, but is held at 0.31 W/(m K).", "By the fitted force constants, the lowest optical mode at Γ is 91 cm⁻¹, moving the atoms mostly along b, with 72% of its kinetic energy on Sr and 24% on Cl; and the lowest mode of the waves that double the cell, at q = (0, 0, 1/2), is 38 cm⁻¹, moving the atoms mostly along b, with 68% of its kinetic energy on Sr, 16% on Cl and 11% on N. Under 40 cm⁻¹ the fit can be off by tens of cm⁻¹, and can hide a weak instability. A mode can be low because its atoms are heavy, so these shares needn't show which atom is held most loosely.", "At 600 K its phonons are strongly damped. Heat then also shifts their frequencies, which is left out, and can change the value by a third or more.", "A separate calculation of its harmonic spectrum, by frozen waves, found no imaginary mode at its own wavevectors."]}, "run_times": {"this_property": ["Drawing of randomly displaced supercells: 2 s on 4 vCPUs (AMD EPYC).", "r²SCAN single point, 208 runs: from 8 s (21 atoms, 9 k-points) to 26 s (35 atoms, 2×2×2 k-mesh) on 4 vCPUs (AMD EPYC), summing to 51 min.", "r²SCAN single point, 2 runs (35 atoms, 12 k-points): 9 s each on 16 vCPUs (AMD EPYC).", "r²SCAN DFPT permittivity and Born charges with their ground state (7 atoms, 72 k-points, further k-points of its own for the field's response): 8 s on 16 vCPUs (AMD EPYC).", "phono3py and our own script, phonon Boltzmann transport with three-phonon scattering and randomly sampled four-phonon processes, after a fit of force constants to given forces (7 atoms, 1,638 three-phonon q-points): 23 min on 16 vCPUs (AMD EPYC).", "Together these used 9.6 vCPU-hours."]}}